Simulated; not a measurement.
{"formula": "C7H10F6O4", "space_group": "C2/c", "property": "electric field gradients and quadrupole couplings", "method": {"name": "r²SCAN+rVV10", "program": "dft", "known_error": "In our tests on 74 crystals, 83 quadrupole couplings of various elements lay typically 10% from the measured ones, and within 25% four times in five, though small ones can be far off."}, "notes": ["The gradients are for atoms at rest. Vzz is the tensor's principal value of largest size. A coupling is the size of eQVzz/h, for the isotope's tabulated quadrupole moment Q (Stone, IAEA, INDC(NDS)-0833, 2021). A site's number counts its element's sites in the structure's order.", "Our tests had no ²H. Where water or a CH₃, NH₃ or NH₄ group turns, a measured coupling is an average, and can be far smaller.", "The remaining notes are on the crystal's structure and ground state.", "In a crystal of molecules, the gap in r²SCAN+rVV10 was typically 35 to 45% narrower than by G₀W₀ in our tests."], "caution": "Some of these results are doubtful; see the notes after them.", "structure": {"cell": {"a": 17.47, "b": 6.522, "c": 9.025, "beta": 107.18}, "sites": [["C", "4e", 0, 0.0767, 0.25], ["C", "8f", 0.0667, 0.209, 0.2207], ["C", "8f", 0.138, 0.0709, 0.2163], ["C", "8f", 0.1542, 0.5138, 0.85], ["H", "8f", 0.0106, 0.3558, 0.4361], ["H", "8f", 0.0247, -0.0207, 0.3511], ["H", "8f", 0.1478, 0.4521, 0.7348], ["H", "8f", 0.1493, 0.3914, 0.9282], ["H", "8f", 0.2119, 0.4097, 0.3946], ["O", "8f", 0.0439, 0.3072, 0.0771], ["O", "8f", 0.0903, 0.3462, 0.3465], ["F", "8f", 0.1134, 0.0892, 0.6204], ["F", "8f", 0.1757, -0.0041, 0.3572], ["F", "8f", 0.1922, 0.174, 0.1665]], "relaxed_in": "r²SCAN+rVV10", "starting_structure": "a measured one from the Crystallography Open Database"}, "values": {"sites": {"C1": {"Vzz_1e21_V_per_m2": -1.27, "asymmetry": 0.94}, "C2": {"Vzz_1e21_V_per_m2": -2.55, "asymmetry": 0.88}, "C3": {"Vzz_1e21_V_per_m2": -4.35, "asymmetry": 0.0}, "C4": {"Vzz_1e21_V_per_m2": 4.86, "asymmetry": 0.08}, "H1": {"Vzz_1e21_V_per_m2": 3.54, "asymmetry": 0.16, "isotope": "2H", "quadrupole_coupling_size_MHz": 0.245, "highest_NQR_line_MHz": 0.193}, "H2": {"Vzz_1e21_V_per_m2": 2.67, "asymmetry": 0.05, "isotope": "2H", "quadrupole_coupling_size_MHz": 0.184, "highest_NQR_line_MHz": 0.14}, "H3": {"Vzz_1e21_V_per_m2": 2.73, "asymmetry": 0.08, "isotope": "2H", "quadrupole_coupling_size_MHz": 0.189, "highest_NQR_line_MHz": 0.145}, "H4": {"Vzz_1e21_V_per_m2": 2.77, "asymmetry": 0.08, "isotope": "2H", "quadrupole_coupling_size_MHz": 0.191, "highest_NQR_line_MHz": 0.147}, "H5": {"Vzz_1e21_V_per_m2": 2.74, "asymmetry": 0.09, "isotope": "2H", "quadrupole_coupling_size_MHz": 0.189, "highest_NQR_line_MHz": 0.146}, "O1": {"Vzz_1e21_V_per_m2": 15.9, "asymmetry": 0.95, "Vzz_axis": "at 50° to the line to its nearest atom, an H", "isotope": "17O", "quadrupole_coupling_size_MHz": 9.85, "highest_NQR_line_MHz": 2.63}, "O2": {"Vzz_1e21_V_per_m2": 18.1, "asymmetry": 0.99, "isotope": "17O", "quadrupole_coupling_size_MHz": 11.2, "highest_NQR_line_MHz": 2.98}, "F1": {"Vzz_1e21_V_per_m2": 27.1, "asymmetry": 0.02}, "F2": {"Vzz_1e21_V_per_m2": 27.1, "asymmetry": 0.04}, "F3": {"Vzz_1e21_V_per_m2": 27.4, "asymmetry": 0.02}}}, "ground_state": {"method": "r²SCAN+rVV10", "program": "dft", "energy_above_hull_meV_per_atom": 259, "magnetic_order": "none"}, "notes_on_the_results": {"notes": ["By Löwdin's projections, O1's p orbital along the axis of Vzz holds 1.33 electrons, and the two across it 1.79 each on average; O2's p orbital along the axis of Vzz holds 1.25 electrons, and the two across it 1.75 each on average. These counts move charge from anions to cations, so they compare only between sites with like neighbours, and to about 0.03 electron. In our tests such counts followed large changes of a gradient, but not always those of about 10%.", "Where the asymmetry is near 1, Vzz's sign and axis say little.", "The remaining notes are on the crystal's structure and ground state.", "Its volume ends 7% smaller than in the measured structure from which it began. The calculation leaves out thermal and zero-point expansion."]}, "run_times": {"this_property": ["r²SCAN+rVV10 single point with electric field gradients (54 atoms, 100 k-points): 29 s on 16 vCPUs (Intel Xeon).", "r²SCAN+rVV10 single point (54 atoms, 100 k-points): 23 s on 16 vCPUs (AMD EPYC).", "Together these used 14 vCPU-minutes."]}}